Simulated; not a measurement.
{"formula": "NiI2", "space_group": "R-3m", "property": "the electronic and static permittivities, Born charges and optical vibrations at Γ", "method": {"name": "the dielectric response, starting from the crystal as relaxed in r²SCAN0", "program": "our DFT code", "run_in": "PBEsol+U", "as_run": ["Perturbation theory here doesn't take r²SCAN0 with spin, so the crystal was relaxed again in PBEsol+U, with a U of 6.2 eV on Ni. Its cell is then 7.1% smaller, and its gap on the k-mesh is 1.28 eV."], "in_general": "Perturbation theory gives the electronic permittivity and Born charges, without dispersion corrections. Where it can't take the ground state's functional, the crystal is relaxed in another. Harmonic vibrations give the ions' part. Against measurements, r²SCAN's electronic permittivity was typically 5% off (HSE06's 2%), at worst 31% high or 66% low, and the top frequency 3%. Across 120 crystals, r²SCAN's static permittivity was typically 4% off below 20, and 21% above. Our DFT code gives the electrons' response and force constants. A repeat uses VASP. Our own scripts take slopes where VASP gives only forces or Berry phases, impose symmetry and sum rules, find the modes, and apply Gonze and Lee's formulas.", "caveats": ["In our tests on other crystals, without a U, PBEsol's electronic permittivity was typically 10% above measurement, and more at narrow gaps."]}, "notes": ["Our DFT code calculated the response to a field and the vibrations at Γ by perturbation theory in PBEsol+U, for the relaxed crystal, in its magnetic order."], "values": {"electronic_permittivity": 6.46, "static_permittivity": 7.9, "refractive_index": 2.542, "birefringence": 0.38, "lowest_optical_vibration_at_Γ_in_cm⁻¹": 68, "highest_vibration_at_Γ_without_the_longitudinal_shift_in_cm⁻¹": 186, "highest_vibration_at_Γ_with_the_longitudinal_shift_in_cm⁻¹": 189}, "structure": {"cell": {"a": 3.977, "c": 20.929}, "sites": [["Ni", "3a", 0, 0, 0], ["I", "6c", 0, 0, 0.2591]], "relaxed_in": "r²SCAN0", "starting_structure": "a calculated one from the Materials Project"}, "notes_on_the_results": {"notes": ["Perturbation theory here doesn't take r²SCAN0 with spin, so the crystal was relaxed again in PBEsol+U, with a U of 6.2 eV on Ni. Its cell is then 7.1% smaller, and its gap on the k-mesh is 1.28 eV. In our tests on other crystals, without a U, PBEsol's electronic permittivity was typically 10% above measurement, and more at narrow gaps.", "Electronic permittivity ε∞, with the ions held: 7.09 in the plane of a and b and 5.21 along c, with a mean of 6.46. Well below the gap and above the vibrations, the mean gives a refractive index of 2.542, and the birefringence is 0.380, with the lower index for a field along c.", "Born charges in e, as means over directions: Ni +1.61 (principal values +0.77, +2.02 and +2.02), I −0.80 (principal values −1.01, −1.01 and −0.39).", "Static permittivity, with the ions free and the cell held: 9.07 in the plane of a and b and 5.41 along c, with a mean of 7.85. Of the 1.39 that the ions add to the mean, 1.32 comes from the vibration at 155 cm⁻¹ (kinetic energy 81% Ni and 19% I). The polar vibrations' mean frequency, weighted by what each adds and taken over inverse squares, is 156 cm⁻¹.", "Optical vibrations at Γ, without the longitudinal shift, in cm⁻¹: 68 (×2), 122, 155* (×2), 186*. Those marked * are infrared-active. The lowest one's kinetic energy is 100% I, and the highest one's 81% Ni and 19% I. With the field that a long polar wave brings, the highest frequency in any direction is 189 cm⁻¹."]}, "run_times": {"this_calculation": ["Our DFT code, PBEsol+U single point (6 atoms, 64 k-points, spin-polarised): 4 s on 4 vCPUs (AMD EPYC).", "Our DFT code, PBEsol+U relaxation, 2 runs (6 atoms, spin-polarised): 24 s (256 k-points, 4 steps) and 26 s (64 k-points, 10 steps) on 4 vCPUs (AMD EPYC).", "Our DFT code, PBEsol+U single point with band energies, 5 runs (6 atoms, 256 k-points, spin-polarised): from 10 s (bands at 12 k-points) to 13 s (bands at 24 k-points) on 4 vCPUs (AMD EPYC), summing to 58 s.", "Our DFT code, PBEsol+U DFPT Γ-point phonons, permittivity and Born charges with their ground state (6 atoms, 128 k-points, 128-point k-mesh for the field's response in a reduced basis, spin-polarised): 6.7 min on 16 vCPUs (AMD EPYC).", "Together these used 1.9 vCPU-hours."]}}